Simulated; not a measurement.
{"formula": "C12H14CuN4O4", "space_group": "Fdd2", "property": "refractive index and optical absorption", "method": {"name": "r²SCAN+rVV10 by independent particles, moved to HSE06's gap, without excitons, local fields, phonons or spin–orbit coupling", "program": "dft", "known_error": "We have no test on magnets, and in our tests on 54 other crystals with direct gaps over 1.2 eV, it missed the refractive index measured below the gap by 3% on average."}, "notes": ["The onsets share the error of HSE06's gap. In our tests on nine magnetic oxides of copper, HSE06's gap was always wider than the measured one, by 1.4 eV on average.", "Coordinates of k are in the reciprocal axes of the conventional cell.", "The remaining notes are on the crystal's structure and ground state.", "r²SCAN binds monovalent Cu in oxides too weakly against divalent Cu and the metal, by about 0.1 eV for each Cu atom in our test against measurement. So it makes Cu₂O unstable against CuO and Cu, though the real one is stable.", "Without a U, the gap in r²SCAN+rVV10 of a compound with moments on an open d shell can be several times too narrow.", "r²SCAN+rVV10 can choose the wrong magnetic order, or give one to a crystal that really has none."], "caution": "Some of these results are doubtful; see the notes after them.", "values": {"refractive_index_at_long_wavelengths": 1.65, "electronic_permittivity": 2.71, "refractive_index_at_589_nm": 1.67, "refractive_index_at_589_nm_by_polarisation": {"along a": 1.7, "along b": 1.67, "along c": 1.63}, "birefringence_at_long_wavelengths": 0.056, "birefringence_at_589_nm": 0.065, "abbe_number": 43, "onset_of_direct_absorption_at_1_per_μm_eV": 4.29, "onset_above_band_gap_eV": 0.01, "onset_of_direct_absorption_at_10_per_μm_eV": 4.29, "direct_absorption_at_589_nm_per_μm": 0, "efficiency_of_an_ideal_solar_cell_0.5_μm_thick_by_direct_absorption_percent": 0.0}, "structure": {"cell": {"a": 22.259, "b": 23.493, "c": 5.023}, "sites": [["Cu", "8a", 0, 0, 0.0058], ["C", "16b", 0.0512, 0.1943, 0.5001], ["C", "16b", 0.0618, 0.151, 0.2898], ["C", "16b", 0.088, 0.4291, 0.3259], ["C", "16b", 0.0929, 0.0941, 0.959], ["C", "16b", 0.1079, 0.1437, 0.1041], ["C", "16b", 0.1247, 0.3159, 0.9862], ["O", "16b", 0.0563, 0.427, 0.1218], ["O", "16b", 0.0768, 0.4617, 0.5246], ["N", "16b", 0.0228, 0.1086, 0.2487], ["N", "16b", 0.0415, 0.0731, 0.0531], ["H", "16b", -0.0131, 0.0973, 0.3667], ["H", "16b", 0.0177, 0.1789, 0.6414], ["H", "16b", 0.035, 0.2343, 0.4138], ["H", "16b", 0.0885, 0.2889, 0.0617], ["H", "16b", 0.0932, 0.2035, 0.6031], ["H", "16b", 0.0948, 0.039, 0.622], ["H", "16b", 0.1048, 0.3477, 0.8557]], "relaxed_in": "r²SCAN+rVV10", "starting_structure": "a measured one from the Crystallography Open Database"}, "ground_state": {"method": "r²SCAN+rVV10", "program": "dft", "energy_above_hull_meV_per_atom": 192, "magnetic_order": "antiferromagnetic"}, "notes_on_the_results": {"notes": ["Every transition is moved up by 2.36 eV, which makes the least direct gap 4.29 eV, as in HSE06. That is also its band gap, to within 0.02 eV.", "The transition across r²SCAN+rVV10's least direct gap, at a point near k = (0, 0.98, 0.46), is weak: its Kane energy 2|p|²/m is 0.14 eV, as a mean over polarisations (0.17 along a, 0.24 along b and 0.00 along c). The first transition at that point whose mean Kane energy is 1 eV or more lies 2.73 eV higher. But absorption is strong just above that gap, so the transition across the least direct gap doesn't describe the edge.", "Up to 11 eV, the mean ε₂, smoothed by 0.1 eV, has peaks of 0.76 at 6.1 eV, 0.54 at 6.6 eV and 6.6 at 7.8 eV.", "The shift exceeds the gap that it corrects, so the strength of the absorption near the edge is uncertain. Where that absorption is strong, the index is uncertain too, even at long wavelengths. In a magnet one shift for all transitions is crude, and those within an ion's own shell, which colour many such crystals, are missing.", "The remaining notes are on the crystal's structure and ground state.", "Its volume ends 6% smaller than in the measured structure from which it began."]}, "run_times": {"this_property": ["HSE06 single point with band energies (70 atoms, 10 k-points, bands at 5 k-points, spin-polarised): 92 s on 32 vCPUs (AMD EPYC).", "r²SCAN+rVV10 single point with independent-particle optics (70 atoms, 81 k-points, 288 bands, k·p interpolation between the k-points, spin-polarised): 4.2 min on 16 vCPUs (AMD EPYC).", "r²SCAN+rVV10 single point with independent-particle optics (70 atoms, 81 k-points, 1 k-point for the optics, 90 empty bands, spin-polarised): 3.8 min on 16 vCPUs (AMD EPYC).", "Together these used 3.0 vCPU-hours."]}}